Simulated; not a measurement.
{"formula": "Hf3ZrCu2", "space_group": "P4mm", "property": "electric field gradients and quadrupole couplings", "method": {"name": "r²SCAN", "program": "dft", "known_error": "In our tests on 74 crystals, 83 quadrupole couplings of various elements lay typically 10% from the measured ones, and within 25% four times in five, though small ones can be far off."}, "notes": ["The gradients are for atoms at rest. Vzz is the tensor's principal value of largest size. A coupling is the size of eQVzz/h, for the isotope's tabulated quadrupole moment Q (Stone, IAEA, INDC(NDS)-0833, 2021). A site's number counts its element's sites in the structure's order.", "Spin–orbit coupling is left out, which can move the gradients at and beside Hf. In our tests it moved some heavy elements' by next to nothing, and Bi's in Bi₂Se₃ by over half."], "caution": "Some of these results are doubtful; see the notes after them.", "values": {"sites": {"Hf1": {"Vzz_1e21_V_per_m2": -1.05, "asymmetry": 0.0, "isotope": "177Hf", "quadrupole_coupling_size_MHz": 85.9, "highest_NQR_line_MHz": 18.4}, "Hf2": {"Vzz_1e21_V_per_m2": null}, "Hf3": {"Vzz_1e21_V_per_m2": 0.81, "asymmetry": 0.0, "isotope": "177Hf", "quadrupole_coupling_size_MHz": 66.2, "highest_NQR_line_MHz": 14.2}, "Zr": {"Vzz_1e21_V_per_m2": -2.43, "asymmetry": 0.0, "isotope": "91Zr", "quadrupole_coupling_size_MHz": 10.3, "highest_NQR_line_MHz": 3.1}, "Cu1": {"Vzz_1e21_V_per_m2": -3.77, "asymmetry": 0.0, "Vzz_axis": "along c", "isotope": "63Cu", "quadrupole_coupling_size_MHz": 20.1, "highest_NQR_line_MHz": 10.0}, "Cu2": {"Vzz_1e21_V_per_m2": -3.82, "asymmetry": 0.0, "Vzz_axis": "along c", "isotope": "63Cu", "quadrupole_coupling_size_MHz": 20.3, "highest_NQR_line_MHz": 10.2}}}, "structure": {"cell": {"a": 3.17, "c": 11.177}, "sites": [["Hf", "1a", 0, 0, 0], ["Hf", "1a", 0, 0, 0.3083], ["Hf", "1b", 0.5, 0.5, 0.4952], ["Zr", "1b", 0.5, 0.5, 0.8087], ["Cu", "1a", 0, 0, 0.645], ["Cu", "1b", 0.5, 0.5, 0.1524]], "relaxed_in": "r²SCAN", "starting_structure": "a calculated one from the Open Quantum Materials Database"}, "ground_state": {"method": "r²SCAN", "program": "dft", "energy_above_hull_meV_per_atom": 0, "magnetic_order": "none"}, "notes_on_the_results": {"notes": ["In 10²¹ V/m², Vzz comes out as +0.14 (asymmetry 0.00) at Hf2. That isn't given as a value, since it changes much with the k-points.", "By Löwdin's projections, Cu1's d orbitals hold 9.67 electrons, and dxy + dx²−y² − (dxz + dyz)/2 − dz² is −0.02, with z along the axis of Vzz; Cu2's d orbitals hold 9.66 electrons, and dxy + dx²−y² − (dxz + dyz)/2 − dz² is −0.02, with z along the axis of Vzz. These counts move charge from anions to cations, so they compare only between sites with like neighbours, and to about 0.03 electron. A positive imbalance makes Vzz more positive, but uneven p orbitals, which aren't counted, often outweigh it.", "At Hf1, Hf3 and Zr, a coarser mesh of k-points may change the gradient by up to a quarter, or by 0.04 × 10²¹ V/m² where it is small."]}, "run_times": {"this_property": ["r²SCAN single point with electric field gradients (6 atoms, 3,380 k-points): 35 s on 16 vCPUs (AMD EPYC).", "r²SCAN single point with electric field gradients (6 atoms, 1,568 k-points): 61 s on 4 vCPUs (AMD EPYC).", "r²SCAN single point (6 atoms, 726 k-points): 43 s on 4 vCPUs (AMD EPYC).", "Together these used 16 vCPU-minutes."]}}